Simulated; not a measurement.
{"formula": "LaIr3AuB", "space_group": "P6/mmm", "property": "electric field gradients and quadrupole couplings", "method": {"name": "r²SCAN", "program": "dft", "known_error": "These runs use's own PAW data, which differ from the ground state's."}, "notes": ["The gradients are for atoms at rest. Vzz is the tensor's principal value of largest size. A coupling is the size of eQVzz/h, for the isotope's tabulated quadrupole moment Q (Stone, IAEA, INDC(NDS)-0833, 2021). A site's number counts its element's sites in the structure's order.", "Spin–orbit coupling is left out, which can move the gradients at and beside Ir and Au. In our tests it moved some heavy elements' by next to nothing, and Bi's in Bi₂Se₃ by over half."], "caution": "Some of these results are doubtful; see the notes after them.", "structure": {"cell": {"a": 5.516, "c": 7.511}, "sites": [["La", "1a", 0, 0, 0], ["La", "1b", 0, 0, 0.5], ["Ir", "6i", 0.5, 0, 0.3039], ["Au", "2c", "1/3", "2/3", 0], ["B", "2d", "1/3", "2/3", 0.5]], "relaxed_in": "r²SCAN", "starting_structure": "a calculated one, made by putting other elements into a structure from the Materials Project or the Crystallography Open Database and relaxing it with the learned potential PET-OMat"}, "values": {"sites": {"La1": {"Vzz_1e21_V_per_m2": 13.7, "asymmetry": 0.0, "isotope": "139La", "quadrupole_coupling_size_MHz": 68.4, "highest_NQR_line_MHz": 14.7}, "La2": {"Vzz_1e21_V_per_m2": 14.8, "asymmetry": 0.0, "isotope": "139La", "quadrupole_coupling_size_MHz": 73.9, "highest_NQR_line_MHz": 15.8}, "Ir": {"Vzz_1e21_V_per_m2": -24.2, "asymmetry": 0.72, "isotope": "191Ir", "quadrupole_coupling_size_MHz": 477, "highest_NQR_line_MHz": 258}, "Au": {"Vzz_1e21_V_per_m2": -25.1, "asymmetry": 0.0, "Vzz_axis": "along c", "isotope": "197Au", "quadrupole_coupling_size_MHz": 332, "highest_NQR_line_MHz": 166}, "B": {"Vzz_1e21_V_per_m2": -0.31, "asymmetry": 0.0, "isotope": "11B", "quadrupole_coupling_size_MHz": 0.305, "highest_NQR_line_MHz": 0.153}}}, "ground_state": {"method": "r²SCAN", "program": "dft", "energy_above_hull_meV_per_atom": 21, "magnetic_order": "none"}, "notes_on_the_results": {"notes": ["By Löwdin's projections in the DFT code, Au's d orbitals hold 9.55 electrons, and dxy + dx²−y² − (dxz + dyz)/2 − dz² is +0.08, with z along the axis of Vzz. These counts move charge from anions to cations, so they compare only between sites with like neighbours, and to about 0.03 electron. A positive imbalance makes Vzz more positive, but uneven p orbitals, which aren't counted, often outweigh it.", "The gradient at Au is less sure than the known error says. Those of linear gold(I) were 11 to 38% too small, and those of square-planar gold(III) up to 1.9 mm/s off, most of all where the measured one is near zero.", "The gradient at Ir is less sure than the known error says.", "At La1, La2, Ir and B, a coarser mesh of k-points may change the gradient by up to a quarter, or by 0.04 × 10²¹ V/m² where it is small."]}, "run_times": {"this_property": ["r²SCAN single point with electric field gradients (12 atoms, 1,296 k-points): 1.8 min on 4 vCPUs (Intel Xeon).", "r²SCAN single point with electric field gradients on a coarser k-mesh as a check (12 atoms, 567 k-points): 25 s on 4 vCPUs (Intel Xeon).", "r²SCAN single point (12 atoms, 567 k-points): 27 s on 4 vCPUs (AMD EPYC).", "Together these used 11 vCPU-minutes."]}}